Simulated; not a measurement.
{"formula": "K4NaF5", "space_group": "R-3m", "property": "orbital make-up of the electronic states", "method": {"name": "r²SCAN, with Löwdin's projections of the states", "program": "our DFT code", "known_error": "In our tests on 61 crystals, our DFT code and VASP agreed within 0.05 eV on a centre and 1 point on a share nine times in ten, but another choice of orbitals often changes a share by 10 to 60% of itself, and typically moves a centre by 0.1 eV, or by 0.3 for an early metal's d and 0.7 for a metal's p."}, "notes": ["Our DFT code projects the states on free atoms' orbitals, made orthogonal by Löwdin's method, and our own script averages over energy, so counts and shares are approximate.", "A shell's centre is the mean energy of the middle 80% of its filled states, over all its element's atoms, and its marks are the means around their 10% and 90% points. Its count includes its share of the bonds, so a formally empty shell has one too.", "What a shell has below the lowest energy that is counted, as in the 2s bands of N, O and F, is left out, so its count can be short.", "Energies are from the valence-band top, and states are counted down to −12 eV, or −17 for K 3p. A shell may have gaps between its marks, so its centre is a mean and needn't be a level. Weight in a distant band can pull a mark far out, and the centre too.", "The shares of the highest filled and the lowest empty state are means over any states that are degenerate with them. Those within 0.3 eV can differ, since a flatter band nearby can outweigh that state.", "The remaining notes are on the crystal's structure and ground state.", "The gap of a halide in r²SCAN is typically 25 to 35% too narrow, by our tests."], "caution": "Some of these results are doubtful; see the notes after them.", "structure": {"cell": {"a": 3.647, "c": 45.222}, "sites": [["K", "6c", 0, 0, 0.2017], ["K", "6c", 0, 0, 0.3951], ["Na", "3a", 0, 0, 0], ["F", "3b", 0, 0, 0.5], ["F", "6c", 0, 0, 0.0967], ["F", "6c", 0, 0, 0.3065]], "relaxed_in": "r²SCAN", "starting_structure": "a calculated one from the Alexandria database"}, "values": {"filled_shells": {"K 3p": {"electrons_per_atom": 6.0, "centre_eV": -9.72, "lower_mark_eV": -10.0, "upper_mark_eV": -9.6}, "F 2p": {"electrons_per_atom": 5.8, "centre_eV": -0.41, "lower_mark_eV": -0.8, "upper_mark_eV": -0.1}}, "shares_within_0.3_eV_of_the_valence_band_top_percent": {"F 2p": 98, "the rest": 2}, "shares_within_0.3_eV_of_the_conduction_band_bottom_percent": {"F 2p": 1, "the rest": 99}, "shares_of_the_highest_filled_state_percent": {"F 2p": 98, "the rest": 2}, "shares_of_the_lowest_empty_state_percent": {"the rest": 100}}, "ground_state": {"method": "r²SCAN", "program": "our DFT code", "energy_above_hull_meV_per_atom": 24, "magnetic_order": "none"}, "notes_on_the_results": {"notes": ["The highest energy at which K 3p holds most of the states is −9.50 eV, and the next band begins 8.45 eV above that.", "The rest of the states lies in shells that aren't named, such as most elements' outer s, or in no orbital, as between the atoms. At the conduction-band bottom it is so large that the named shells are a poor description. Most metals' empty p shells aren't projected on, so their neighbours' counts and shares take in part of that weight."]}, "run_times": {"this_property": ["Our DFT code, r²SCAN single point with density of states (10 atoms, 8×8×8 k-mesh, 18×18×18 k-mesh for the density of states): 36 s on 16 vCPUs (Intel Xeon)."]}}